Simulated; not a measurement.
{"material": "amorphous Al₀.₇Tm₀.₃O₁.₅ on monolayer WSe₂", "family": "amorphous insulators on monolayer channels", "design": {"channel": "WSe2", "host": "Al", "guest": "Tm", "share": 0.3, "nitrogen": 0}, "what": "one cell of amorphous Al₀.₇Tm₀.₃O₁.₅", "formula": "Al32Tm14O69", "method": "Quenched from the melt with the learned potential PET-MAD, which also gave the vibrations, and relaxed with its cell in r²SCAN (our DFT code). The gap with vibrations is from one snapshot, so its difference from the gap at rest is noisy. A gap is at Γ. It passes over one filled level for every 20 anions, and up to as many empty ones that are spread over fewer than ten atoms. Our DFT code is version 0.2.0, and VASP is version 6.6.1, in our patched build r10. PET-MAD gives forces in two ways, as the gradient of its energy and by a quicker direct prediction, which needn't agree with it. This cell was quenched with the gradient, and the glasses in the method's own check against measurements with the direct forces. The optical permittivity is from r²SCAN in VASP.", "check_against_measurements": {"summary": "This method failed its check, against 20 barriers for holes by photoemission on MoS₂ and WS₂ of one or more layers. A change of insulator was 1.31 eV off (root mean square), where 0.5 was allowed and predicting no change gives 1.28. The values were 1.0 eV off, and the worst, one each of TiO₂ and ZnO, 2.5 eV. Three changes of channel on silica were 0.95 eV off, against 0.57. Six conduction edges by internal photoemission were from 0.4 eV too low to 1.4 eV too high. These figures are from before hydrogen was tethered to the anions in the melt. The channel's gap, which the barrier for electrons subtracts, is unchecked, as are the density, the permittivity and the bonds.", "properties": {}}, "known_limit": "Where our DFT code holds a lanthanide's 4f shell in the core, it uses pslibrary's PAW files with an added f projector. That projector was set by agreement with VASP, so a repeat in VASP isn't wholly independent.", "caveats": ["The learned potential treated Tm as Lu. DFT has Tm with its 4f shell in the core, so the edges leave out any 4f levels.", "By our own rule, a cell is partly crystallised if its cations' strongest Bragg peak is over half a perfect crystal's. Glassy ones have 0.15 to 0.4 of it, and some lie between.", "The hybrid's gaps of these glasses can miss those of real films by about 2 eV either way. Silica's is 9.9 eV against a measured 8.9 (Afanas'ev and Stesmans, 2000)."], "quench_ps": 14.1, "partly_crystallised": false, "density_g_cm3": 5.15, "optical_permittivity_zz": 3.016, "gap_ev": {"r2scan": 4.32, "hse06": 5.362, "dielectric_dependent_pbe0": 6.894, "dielectric_dependent_pbe0_with_vibrations": 6.653}, "cations": {"Al": {"anions_around": 4.469, "median_bond_angstrom": 1.799}, "Tm": {"anions_around": 6.786, "median_bond_angstrom": 2.268}}, "largest_force_left_ev_angstrom": 0.026, "structure_from_learned_potential": {"lattice_angstrom": [[11.21, 0.0, 0.0], [0.0, 11.21, 0.0], [0.0, 0.0, 11.21]], "sites_fractional": [["Al", 0.3972, 0.2656, 0.9011], ["O", 0.2299, 0.2721, 0.6478], ["O", 0.1698, 0.4619, 0.7594], ["O", 0.4106, 0.391, 0.7982], ["O", 0.5423, 0.8527, 0.5884], ["O", 0.6729, 0.7734, 0.4042], ["Al", 0.7935, 0.8513, 0.3389], ["Al", 0.4479, 0.6154, 0.1056], ["O", 0.4874, 0.7093, 0.2266], ["Tm", 0.8698, 0.1502, 0.3996], ["O", 0.5087, 0.4797, 0.062], ["O", 0.4242, 0.4562, 0.2827], ["Tm", 0.5152, 0.0638, 0.7393], ["Tm", 0.4948, 0.0802, 0.183], ["Tm", 0.8275, 0.3933, 0.8534], ["O", 0.8875, 0.1994, 0.1887], ["O", 0.4079, 0.9391, 0.0899], ["Tm", 0.3318, 0.7915, 0.308], ["O", 0.9279, 0.9166, 0.6076], ["O", 0.5447, 0.1986, 0.8767], ["Al", 0.7262, 0.3955, 0.6028], ["Al", 0.3091, 0.4141, 0.6736], ["O", 0.9657, 0.1717, 0.5773], ["O", 0.9566, 0.9569, 0.1207], ["Al", 0.0295, 0.4672, 0.4029], ["Al", 0.9489, 0.661, 0.9126], ["O", 0.897, 0.5416, 0.4009], ["O", 0.0636, 0.5303, 0.966], ["O", 0.3868, 0.396, 0.5128], ["O", 0.8752, 0.4179, 0.6516], ["O", 0.6502, 0.0816, 0.0726], ["O", 0.2589, 0.8343, 0.9737], ["O", 0.1371, 0.7982, 0.5391], ["O", 0.2949, 0.9254, 0.4355], ["Al", 0.2526, 0.2565, 0.1095], ["Al", 0.7143, 0.4673, 0.1127], ["O", 0.2935, 0.8124, 0.7035], ["O", 0.1133, 0.4688, 0.5312], ["O", 0.8769, 0.5784, 0.8056], ["Al", 0.4011, 0.0445, 0.4589], ["Al", 0.4516, 0.7945, 0.7122], ["O", 0.6661, 0.3869, 0.7491], ["Tm", 0.0452, 0.3369, 0.6503], ["O", 0.0776, 0.7332, 0.8456], ["O", 0.3418, 0.1345, 0.8223], ["O", 0.1501, 0.0364, 0.9822], ["Al", 0.5974, 0.6552, 0.3244], ["Al", 0.6766, 0.1331, 0.9245], ["O", 0.4768, 0.8973, 0.8312], ["O", 0.967, 0.6655, 0.5936], ["Al", 0.2435, 0.9036, 0.582], ["Al", 0.8752, 0.8334, 0.0724], ["Al", 0.4192, 0.8405, 0.9651], ["Tm", 0.1589, 0.6792, 0.0348], ["O", 0.0899, 0.2602, 0.1203], ["Al", 0.499, 0.3626, 0.1711], ["O", 0.1513, 0.0188, 0.6677], ["O", 0.5186, 0.63, 0.4628], ["Al", 0.6137, 0.2009, 0.4131], ["Al", 0.2561, 0.508, 0.2628], ["Al", 0.9925, 0.0465, 0.6618], ["O", 0.5308, 0.6601, 0.7209], ["Al", 0.3847, 0.5534, 0.486], ["O", 0.0053, 0.3096, 0.3566], ["O", 0.4642, 0.6928, 0.9718], ["O", 0.1775, 0.8648, 0.2018], ["O", 0.5556, 0.0899, 0.5146], ["O", 0.324, 0.571, 0.6287], ["O", 0.6952, 0.0315, 0.8047], ["O", 0.8736, 0.4443, 0.1428], ["O", 0.4188, 0.2507, 0.0828], ["O", 0.654, 0.3277, 0.1509], ["O", 0.9678, 0.0192, 0.817], ["O", 0.2923, 0.6008, 0.138], ["O", 0.3622, 0.0307, 0.6156], ["O", 0.7158, 0.5016, 0.9624], ["Al", 0.621, 0.6844, 0.5852], ["O", 0.0923, 0.5127, 0.261], ["Tm", 0.8085, 0.8863, 0.7635], ["Tm", 0.1441, 0.9113, 0.8396], ["Tm", 0.8897, 0.6121, 0.2378], ["O", 0.2502, 0.3241, 0.9643], ["O", 0.8009, 0.219, 0.9652], ["Tm", 0.148, 0.6355, 0.6605], ["Tm", 0.1552, 0.1743, 0.3275], ["O", 0.7161, 0.2843, 0.4925], ["O", 0.0265, 0.0414, 0.3489], ["O", 0.6953, 0.1407, 0.2953], ["O", 0.3153, 0.1732, 0.4256], ["O", 0.9504, 0.8134, 0.3585], ["O", 0.4953, 0.9622, 0.3446], ["O", 0.2644, 0.1052, 0.1797], ["O", 0.7522, 0.743, 0.6583], ["Al", 0.2652, 0.1317, 0.6889], ["Al", 0.9728, 0.335, 0.1975], ["O", 0.7616, 0.9747, 0.4292], ["O", 0.4993, 0.2471, 0.3124], ["Tm", 0.5531, 0.5158, 0.852], ["O", 0.2857, 0.6185, 0.3794], ["Al", 0.985, 0.7997, 0.5195], ["O", 0.7067, 0.5478, 0.5719], ["Al", 0.1279, 0.4036, 0.8995], ["Al", 0.8396, 0.5996, 0.6514], ["Al", 0.6088, 0.9297, 0.4605], ["Al", 0.245, 0.969, 0.0884], ["O", 0.9754, 0.7068, 0.078], ["O", 0.253, 0.336, 0.2621], ["O", 0.7843, 0.8001, 0.1931], ["O", 0.6924, 0.5712, 0.2313], ["Al", 0.3738, 0.3186, 0.3774], ["Tm", 0.9858, 0.1382, 0.9923], ["O", 0.0137, 0.2994, 0.857], ["Al", 0.7379, 0.1933, 0.1492], ["Al", 0.034, 0.9178, 0.255], ["O", 0.8468, 0.7977, 0.924]]}, "structure_after_r2scan": {"lattice_angstrom": [[11.747, 0.247, 0.041], [0.247, 10.974, -0.081], [0.041, -0.081, 10.843]], "sites_fractional": [["Al", 0.3957, 0.2658, 0.9107], ["O", 0.2283, 0.2727, 0.6412], ["O", 0.1693, 0.4632, 0.7623], ["O", 0.4073, 0.3862, 0.7993], ["O", 0.5407, 0.8518, 0.5955], ["O", 0.672, 0.7718, 0.4047], ["Al", 0.7881, 0.8537, 0.3453], ["Al", 0.4493, 0.6039, 0.1012], ["O", 0.4943, 0.7005, 0.2222], ["Tm", 0.8631, 0.1381, 0.4112], ["O", 0.4955, 0.4602, 0.0478], ["O", 0.4212, 0.4476, 0.2759], ["Tm", 0.5115, 0.0579, 0.74], ["Tm", 0.5073, 0.0666, 0.1794], ["Tm", 0.8299, 0.3957, 0.8544], ["O", 0.8724, 0.2014, 0.2152], ["O", 0.3945, 0.9266, 0.108], ["Tm", 0.3383, 0.7922, 0.2917], ["O", 0.9336, 0.9342, 0.5917], ["O", 0.5423, 0.2001, 0.8805], ["Al", 0.7352, 0.3937, 0.5964], ["Al", 0.3086, 0.4121, 0.6761], ["O", 0.9788, 0.1814, 0.5709], ["O", 0.9488, 0.9685, 0.1159], ["Al", 0.0459, 0.4928, 0.3882], ["Al", 0.9562, 0.6653, 0.9106], ["O", 0.9152, 0.5682, 0.3936], ["O", 0.0595, 0.534, 0.9748], ["O", 0.3897, 0.394, 0.5151], ["O", 0.8775, 0.4186, 0.6446], ["O", 0.6556, 0.0699, 0.0633], ["O", 0.2573, 0.8247, 0.9781], ["O", 0.1351, 0.8044, 0.537], ["O", 0.294, 0.9276, 0.4263], ["Al", 0.2402, 0.2542, 0.1165], ["Al", 0.7168, 0.4534, 0.1174], ["O", 0.295, 0.8103, 0.7001], ["O", 0.1184, 0.486, 0.5263], ["O", 0.8783, 0.5785, 0.8102], ["Al", 0.4005, 0.0403, 0.4579], ["Al", 0.4487, 0.7885, 0.7148], ["O", 0.6769, 0.3805, 0.7452], ["Tm", 0.0503, 0.35, 0.6436], ["O", 0.0797, 0.7324, 0.8464], ["O", 0.3444, 0.1368, 0.8264], ["O", 0.1493, 0.0346, 0.9792], ["Al", 0.5981, 0.6532, 0.3264], ["Al", 0.6764, 0.1373, 0.9167], ["O", 0.4663, 0.895, 0.8386], ["O", 0.9677, 0.6794, 0.6064], ["Al", 0.2443, 0.9027, 0.5753], ["Al", 0.8673, 0.847, 0.068], ["Al", 0.4096, 0.8304, 0.9711], ["Tm", 0.148, 0.678, 0.063], ["O", 0.0782, 0.2589, 0.1181], ["Al", 0.4972, 0.3486, 0.1654], ["O", 0.157, 0.0241, 0.6646], ["O", 0.5248, 0.6242, 0.4668], ["Al", 0.613, 0.192, 0.4134], ["Al", 0.2677, 0.5157, 0.266], ["Al", 0.0052, 0.0532, 0.6574], ["O", 0.5346, 0.6535, 0.7186], ["Al", 0.3946, 0.5556, 0.4956], ["O", 0.0168, 0.3328, 0.3544], ["O", 0.4663, 0.6827, 0.9653], ["O", 0.1643, 0.8608, 0.1986], ["O", 0.5491, 0.0904, 0.5206], ["O", 0.3254, 0.572, 0.6388], ["O", 0.693, 0.0357, 0.7901], ["O", 0.8706, 0.4379, 0.1382], ["O", 0.4117, 0.2348, 0.0867], ["O", 0.65, 0.3185, 0.1532], ["O", 0.9743, 0.0221, 0.8128], ["O", 0.3029, 0.6146, 0.1411], ["O", 0.3616, 0.0245, 0.6167], ["O", 0.7069, 0.4948, 0.9657], ["Al", 0.626, 0.684, 0.5877], ["O", 0.1154, 0.5507, 0.2539], ["Tm", 0.8165, 0.8961, 0.7479], ["Tm", 0.1509, 0.9032, 0.8359], ["Tm", 0.8735, 0.6191, 0.2248], ["O", 0.2462, 0.3282, 0.9725], ["O", 0.7996, 0.2121, 0.9712], ["Tm", 0.152, 0.6395, 0.6602], ["Tm", 0.1522, 0.18, 0.3476], ["O", 0.7193, 0.2739, 0.4869], ["O", 0.027, 0.0479, 0.3495], ["O", 0.6863, 0.1175, 0.2906], ["O", 0.3194, 0.1726, 0.4235], ["O", 0.9424, 0.8234, 0.3533], ["O", 0.4961, 0.9535, 0.3483], ["O", 0.2448, 0.1045, 0.1863], ["O", 0.7515, 0.7465, 0.6558], ["Al", 0.268, 0.1322, 0.692], ["Al", 0.9618, 0.3246, 0.2023], ["O", 0.7525, 0.9732, 0.4494], ["O", 0.4999, 0.2368, 0.3115], ["Tm", 0.5513, 0.5033, 0.85], ["O", 0.3017, 0.6253, 0.3867], ["Al", 0.9898, 0.8035, 0.5133], ["O", 0.7175, 0.5488, 0.5634], ["Al", 0.1243, 0.4041, 0.9053], ["Al", 0.8444, 0.6028, 0.6473], ["Al", 0.6053, 0.9276, 0.4681], ["Al", 0.237, 0.9674, 0.0933], ["O", 0.9656, 0.7169, 0.0807], ["O", 0.2484, 0.341, 0.2675], ["O", 0.7777, 0.8124, 0.1906], ["O", 0.6935, 0.5636, 0.2357], ["Al", 0.3742, 0.3142, 0.3749], ["Tm", 0.9885, 0.1354, 0.9838], ["O", 0.0152, 0.3031, 0.8542], ["Al", 0.7382, 0.1798, 0.1488], ["Al", 0.0272, 0.9229, 0.2507], ["O", 0.8515, 0.808, 0.9144]]}, "run_times": ["r²SCAN and HSE06 on the channel in our DFT code, 2 runs (3 to 12 atoms): 24 to 45 s each on 16 vCPUs (AMD EPYC, Intel Xeon).", "melt and quench of the film with PET-MAD, 16 runs (147 atoms): 2,008 to 3,224 s each on 4 vCPUs (AMD EPYC).", "relaxation of the sheet on the film with PET-MAD and D3, 16 runs (183 atoms): 405 to 736 s each on 4 vCPUs (AMD EPYC, Intel Xeon).", "r²SCAN+rVV10 relaxation of the stack in our DFT code, 16 runs (183 atoms): 72 to 157 s each on 16 vCPUs (AMD EPYC).", "melt, quench and vibrations of the glass with PET-MAD, on its energy's gradient, 6 runs (115 atoms): 3,585 to 3,791 s each on 4 vCPUs (AMD EPYC, Intel Xeon).", "r²SCAN relaxation of the glass in our DFT code, 6 runs (115 atoms): 138 to 377 s each on 16 vCPUs (AMD EPYC, Intel Xeon).", "levels of the glass in our DFT code, once with HSE06 and twice with dielectric-dependent PBE0, 6 runs (115 atoms): 212 to 679 s each on 16 vCPUs (AMD EPYC, Intel Xeon)."]}